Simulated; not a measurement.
{"formula": "Sr4N2F5", "space_group": "Immm", "property": "band gap", "method": {"name": "HSE06, without phonons or spin–orbit coupling", "program": "The DFT code, with its own PAW data", "known_error": "We have no test on such magnets, and in our tests on 44 magnetic insulators of 3d metals HSE06 missed the measured gap by 0.7 eV on average."}, "notes": ["The remaining notes are on the crystal's structure and ground state.", "Without a U, r²SCAN can turn an insulating oxide or halide with moments into a metal.", "r²SCAN can give a metal moments that are too large, or that the real one lacks, and can choose the wrong order."], "caution": "The crystal's structure or ground state is in some doubt; see the notes after the results.", "structure": {"cell": {"a": 3.741, "b": 6.854, "c": 14.886}, "sites": [["Sr", "4g", 0, 0.2577, 0], ["Sr", "4i", 0, 0, 0.2939], ["N", "4i", 0, 0, 0.4549], ["F", "2b", 0, 0.5, 0.5], ["F", "8l", 0, 0.2579, 0.1757]], "relaxed_in": "r²SCAN", "starting_structure": "a calculated one from the Alexandria database"}, "values": {"band_gap_eV": 0.68, "gap_type": null, "least_direct_gap_eV": null, "sizes_of_the_largest_moments_within_atomic_spheres_μB": {"N": 0.21}}, "ground_state": {"method": "r²SCAN", "program": "dft", "energy_above_hull_meV_per_atom": 107, "band_gap_eV": 0.0, "magnetic_order": "ferromagnetic", "kind_of_order_is_decided_in_this_method": false}, "notes_on_the_results": {"notes": ["By itself the majority spin has a gap of 1.89 eV, and the minority spin one of 0.68.", "The band edges were sought over the whole zone, but the least direct gap wasn't.", "HSE06's state is the lowest that the DFT code found in a search among other orbitals, spin states and valences, in the ground state's cell and magnetic order.", "It lies 7.9 meV per atom below the state that HSE06 reaches without a search, which has no gap.", "The search can miss a lower state, and doesn't try orders of the charges or orbitals that need a larger cell.", "The gap is from a k-mesh of 80 points, and changes by under 1% on one of 286.", "The structure was relaxed as a metal's, since r²SCAN leaves it no gap.", "The remaining notes are on the crystal's structure and ground state.", "The magnetic order is undecided, since the lowest states are too close to rank with confidence."]}, "run_times": {"this_property": ["HSE06 single point (11 atoms, 80 k-points, spin-polarised): 27 s on 16 vCPUs (Intel Xeon).", "HSE06 search for a lower state of the electrons (11 atoms, 80 k-points, spin-polarised): 5.0 min on 16 vCPUs (Intel Xeon).", "HSE06 single point with a search for the band edges (11 atoms, 80 k-points, spin-polarised): 34 s on 16 vCPUs (Intel Xeon).", "HSE06 single point with a search for the band edges, on a denser k-mesh (11 atoms, 286 k-points, spin-polarised): 2.0 min on 16 vCPUs (Intel Xeon).", "Together these used 2.1 vCPU-hours."]}}